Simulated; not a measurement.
{"formula": "LiCaMgSiN3", "space_group": "C2/m", "property": "large polarons", "method": {"name": "r²SCAN, by Fröhlich's model and Feynman's solution of it, from the band masses, the Born charges and the vibrations at Γ", "program": "dft", "known_error": "In our tests on six simple semiconductors and halides, the electrons' coupling lay within 20% of the value that follows from measurements in five (listed by Devreese, arXiv:cond-mat/0004497) and was half of it in CuCl (whose measured phonon we took from memory), and holes, edges of d or f bands and compounds of Pb, Bi or Po weren't tested."}, "notes": ["Masses are in electron masses, at the polar phonons' energy from each band edge, and α is the Fröhlich coupling. The model leaves out short-range forces, which can trap a carrier whatever its α.", "Here k is in the reciprocal vectors of the cell that is given.", "The remaining notes are on the crystal's structure and ground state.", "The gap in r²SCAN is typically 20 to 30% too narrow, by our tests."], "structure": {"cell": {"a": 5.55, "b": 9.82, "c": 5.984, "beta": 97.03}, "sites": [["Li", "4i", 0.1804, 0, 0.41], ["Ca", "4g", 0, 0.1804, 0], ["Mg", "4h", 0, 0.2648, 0.5], ["Si", "4i", 0.37, 0, 0.8216], ["N", "4i", 0.3081, 0, 0.1102], ["N", "8j", 0.2464, 0.3549, 0.3103]], "relaxed_in": "r²SCAN", "starting_structure": "a calculated one from the Materials Project"}, "values": {"electron_frohlich_coupling": 2.59, "electron_polaron_binding_meV": 187, "electron_polaron_mass_m_e": 2.2, "hole_frohlich_coupling": 2.48, "hole_polaron_binding_meV": 178, "hole_polaron_mass_m_e": 2.2, "mean_longitudinal_polar_phonon_meV": 69}, "ground_state": {"method": "r²SCAN", "program": "dft", "energy_above_hull_meV_per_atom": 3, "magnetic_order": "none"}, "notes_on_the_results": {"notes": ["ε∞ is 4.43 and ε₀ is 13.5, and 1/ε∞ − 1/ε₀, as a mean over directions, is 0.150. The longitudinal polar modes that screen most lie between 34 and 119 meV. One mean stands for them only roughly.", "Electrons, at the zone-boundary point k = (0, 1, 0): the conductivity mass is 1.1, and α uses ⟨√m⟩² = 1.5. Summed over the polar modes, α is 2.59, and with a mean phonon of 70 meV the length √(ħ/2mω) is 6.1 Å. The polaron is bound by 187 meV, and its mass is 2.2. With the band's anisotropy, the coupling adds to the polaron's mass, to first order, as α = 3.64 would in a round band. By direction and band, the masses run from about 0.48 to 8.0 or more, so one mass stands for them only roughly. Another valley at Γ, 0.12 eV further from the gap, is left out.", "Holes, at the zone-boundary point k = (0, 1, 0.5): the conductivity mass is 1.2, and α uses ⟨√m⟩² = 1.3. Summed over the polar modes, α is 2.48, and with a mean phonon of 69 meV the length √(ħ/2mω) is 6.4 Å. The polaron is bound by 178 meV, and its mass is 2.2. With the band's anisotropy, the coupling adds to the polaron's mass, to first order, as α = 3.17 would in a round band. By direction and band, the masses run from about 0.55 to 6.0 or more, so one mass stands for them only roughly.", "Each band within 0.12 eV of an edge is calculated out to 0.4 Å⁻¹ from it, and interpolated smoothly between the calculated directions. The conductivity mass is from the carriers' mean squared speed in those bands, by Boltzmann's weights. Their kT is set to two fifths of the phonons' energy, so that a parabolic band's current would be carried at that energy.", "For the coupling and the range of masses, a band is taken as a parabola in each direction, which understates α and the polaron's mass where it flattens further out. Where it doesn't reach the phonons' energy, the parabola is fitted where it comes nearest to that, and is rough. In the coupling, a split-off band counts by its Boltzmann factor at 300 K, or is left out if it's over 0.04 eV away and flat in some direction. A polaron's mass is the conductivity mass times the factor that Feynman's whole solution gives for the ellipsoid that best fits its band."]}, "run_times": {"this_property": ["r²SCAN DFPT Γ-point phonons, permittivity and Born charges with their ground state (14 atoms, 60 k-points, further k-points of its own for the field's response): 23 s on 16 vCPUs (AMD EPYC).", "r²SCAN single point with band energies, 2 runs (14 atoms, 60 k-points, bands at 105 k-points): 6 s each on 16 vCPUs (AMD EPYC).", "r²SCAN single point with band energies, 3 runs (14 atoms, 60 k-points, bands at 5 k-points): 6 to 8 s each on 4 vCPUs, summing to 20 s.", "Together these used 11 vCPU-minutes."]}}